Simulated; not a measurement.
{"series": "Capture at the levels of Na_In in bixbyite In₂O₃", "what_changes": "the charge", "about": "These values are gathered from the members' own records, and the series may have further members that aren't given here. A pair of members is compared in the methods that have both. The methods disagree on it if two put it in opposite orders, each by more than any stated margin, and it's otherwise too close to tell if one is within that margin. Signs are counted likewise. A percentage is null where the mean size is within the margin. Agreement between methods doesn't show that they're right.", "quantities": [{"quantity": "the level above the valence band, in eV", "methods_and_checks": ["DFT, in supercells of 120 to 224 sites, with the screened hybrid HSE06, r²SCAN with 1/ε∞ of exact exchange (DD-r²SCAN), the middle-range hybrid HISS and plain r²SCAN. Each has its own band edges and its own curves, along the line between the two charges' minima. A small v is a vacancy. HSE06's levels passed their lab check, missing 55 measured ones, mostly in Si, Ge and GaN, by 0.13 eV on average (10% of the gap), while HISS's and r²SCAN's failed it. HSE06's differences within a host missed by 0.14 eV, nearly their own mean size, its only three in oxides were about 0.4 eV too shallow, and no gate oxide or silicon nitride was checked."], "members": [{"member": "(+1/0)", "note": "It lies on site 2 of In's 2 kinds (6 O at a mean 2.19 Å in the crystal). Its own record has further notes. The search for starts, in HSE06 or r²SCAN, met a state well under its own lowest Na_In(+1), at this charge or another, in which the host had rearranged further or another defect had formed. That state wasn't taken as a start.", "HSE06": 0.44, "DD-r²SCAN": 0.98, "HISS": 0.94, "r²SCAN": 0.37}, {"member": "(-1/-2)", "note": "It lies on site 1 of In's 2 kinds (6 O at a mean 2.18 Å in the crystal). -1 is never the stable charge.", "HSE06": 1.15, "DD-r²SCAN": 1.71, "HISS": 1.66, "r²SCAN": 0.57}], "agreement": {"margin": 0.03, "all methods": {"on_each_member's_sign": {"disagree": 0}, "on_each_pair's_order": {"disagree": 0}}, "DD-r²SCAN against HSE06": {"on_each_member's_sign": {"disagree": 0}, "on_each_pair's_order": {"disagree": 0}, "mean_difference": 0.55, "mean_absolute_difference_as_percent_of_the_mean_size": 69.2, "mean_absolute_difference_in_changes_between_members_as_percent_of_their_mean_size": 2.8}, "HISS against HSE06": {"on_each_member's_sign": {"disagree": 0}, "on_each_pair's_order": {"disagree": 0}, "mean_difference": 0.505, "mean_absolute_difference_as_percent_of_the_mean_size": 63.5, "mean_absolute_difference_in_changes_between_members_as_percent_of_their_mean_size": 1.4}, "r²SCAN against HSE06": {"on_each_member's_sign": {"disagree": 0}, "on_each_pair's_order": {"disagree": 0}, "mean_difference": -0.325, "mean_absolute_difference_as_percent_of_the_mean_size": 40.9, "mean_absolute_difference_in_changes_between_members_as_percent_of_their_mean_size": 71.8}}}, {"quantity": "the mean of the two charges' relaxation energies, in eV", "methods_and_checks": ["DFT, in supercells of 120 to 224 sites, with the screened hybrid HSE06, r²SCAN with 1/ε∞ of exact exchange (DD-r²SCAN), the middle-range hybrid HISS and plain r²SCAN. Each has its own band edges and its own curves, along the line between the two charges' minima. A small v is a vacancy. These missed their lab check: 20 in HSE06, mostly in GaN, were too large by 0.17 eV on average (53% of their mean), as an offset and not a factor, though changes within a host were good to 28%."], "members": [{"member": "(+1/0)", "note": "It lies on site 2 of In's 2 kinds (6 O at a mean 2.19 Å in the crystal). Its own record has further notes. HSE06's and r²SCAN's rest on an extended curve.", "HSE06": 1.01, "DD-r²SCAN": 1.01, "HISS": 1.1, "r²SCAN": 1.05}, {"member": "(-1/-2)", "note": "It lies on site 1 of In's 2 kinds (6 O at a mean 2.18 Å in the crystal). -1 is never the stable charge. HSE06's and r²SCAN's rest on an extended curve.", "HSE06": 1.01, "DD-r²SCAN": 1.15, "HISS": 1.3, "r²SCAN": 0.31}], "agreement": {"margin": 0.03, "all methods": {"on_each_member's_sign": {"disagree": 0}, "on_each_pair's_order": {"agree": 0}}, "DD-r²SCAN against HSE06": {"on_each_member's_sign": {"disagree": 0}, "on_each_pair's_order": {"agree": 0, "disagree": 0}, "mean_difference": 0.07, "mean_absolute_difference_as_percent_of_the_mean_size": 6.9, "mean_absolute_difference_in_changes_between_members_as_percent_of_their_mean_size": null}, "HISS against HSE06": {"on_each_member's_sign": {"disagree": 0}, "on_each_pair's_order": {"agree": 0, "disagree": 0}, "mean_absolute_difference_as_percent_of_the_mean_size": 18.8, "mean_absolute_difference_in_changes_between_members_as_percent_of_their_mean_size": null}, "r²SCAN against HSE06": {"on_each_member's_sign": {"disagree": 0}, "on_each_pair's_order": {"agree": 0, "disagree": 0}, "mean_absolute_difference_as_percent_of_the_mean_size": 36.6, "mean_absolute_difference_in_changes_between_members_as_percent_of_their_mean_size": null}}}, {"quantity": "the classical barrier to capturing an electron, in eV, where the level is in the gap and the curves give one under 2.5", "methods_and_checks": ["DFT, in supercells of 120 to 224 sites, with the screened hybrid HSE06, r²SCAN with 1/ε∞ of exact exchange (DD-r²SCAN), the middle-range hybrid HISS and plain r²SCAN. Each has its own band edges and its own curves, along the line between the two charges' minima. A small v is a vacancy. These missed their lab check: half of 16 in HSE06 were 0.12 to 2.3 eV where the measured activation energy is under 0.09, so a high one doesn't show that the real capture is slow."], "members": [{"member": "(+1/0)", "note": "It lies on site 2 of In's 2 kinds (6 O at a mean 2.19 Å in the crystal). Its own record has further notes.", "r²SCAN": 0.0}, {"member": "(-1/-2)", "note": "It lies on site 1 of In's 2 kinds (6 O at a mean 2.18 Å in the crystal). -1 is never the stable charge.", "HSE06": 0.01, "DD-r²SCAN": 0.05, "HISS": 0.04}]}, {"quantity": "the classical barrier to capturing a hole, in eV, where the level is in the gap and the curves give one under 2.5", "methods_and_checks": ["DFT, in supercells of 120 to 224 sites, with the screened hybrid HSE06, r²SCAN with 1/ε∞ of exact exchange (DD-r²SCAN), the middle-range hybrid HISS and plain r²SCAN. Each has its own band edges and its own curves, along the line between the two charges' minima. A small v is a vacancy. These missed their lab check: half of 16 in HSE06 were 0.12 to 2.3 eV where the measured activation energy is under 0.09, so a high one doesn't show that the real capture is slow."], "members": [{"member": "(+1/0)", "note": "It lies on site 2 of In's 2 kinds (6 O at a mean 2.19 Å in the crystal). Its own record has further notes. HSE06's, DD-r²SCAN's, HISS's and r²SCAN's rest on an extended curve.", "HSE06": 0.06, "DD-r²SCAN": 0.0, "HISS": 0.01, "r²SCAN": 0.08}, {"member": "(-1/-2)", "note": "It lies on site 1 of In's 2 kinds (6 O at a mean 2.18 Å in the crystal). -1 is never the stable charge. HSE06's, HISS's and r²SCAN's rest on an extended curve.", "HSE06": 0.04, "HISS": 0.08, "r²SCAN": 0.07}], "agreement": {"margin": 0.03, "all methods": {"on_each_member's_sign": {"disagree": 0}, "on_each_pair's_order": {"agree": 0, "disagree": 0}}, "HISS against HSE06": {"on_each_member's_sign": {"disagree": 0}, "on_each_pair's_order": {"agree": 0, "disagree": 0}, "mean_difference": -0.005, "mean_absolute_difference_as_percent_of_the_mean_size": 90.0, "mean_absolute_difference_in_changes_between_members_as_percent_of_their_mean_size": null}, "r²SCAN against HSE06": {"on_each_member's_sign": {"disagree": 0}, "on_each_pair's_order": {"agree": 0, "disagree": 0}, "mean_difference": 0.025, "mean_absolute_difference_as_percent_of_the_mean_size": 50.0, "mean_absolute_difference_in_changes_between_members_as_percent_of_their_mean_size": null}}}]}